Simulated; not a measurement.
{"formula": "NbCoAs2", "space_group": "Pnma", "property": "Bader charges", "method": {"name": "r²SCAN, with Bader's analysis of the density", "program": "our DFT code", "known_error": "In our tests on over 100 crystals, our DFT code's and VASP's mean charges of an element differed by 0.01 e in the median, and by about 0.3 e at most, in perchlorates, where our DFT code's match a calculation with all the electrons."}, "notes": ["Sites are numbered by element in the order of the structure's list, and are given only where an element's atoms differ by 0.05 e or more.", "A Bader charge is not an oxidation state: in a salt it's usually smaller, and in an alloy it also counts how the atoms share the space.", "Our own script averages the atoms' charges, and gives any maximum of the density on a bond between two like atoms of a non-metal or metalloid to those atoms.", "Electrons between the atoms, as in an electride, count as an atom's unless the density has a maximum there.", "The remaining notes are on the crystal's structure and ground state.", "r²SCAN puts the magnetic metals Cr, Fe and Co too low in energy beside many of their compounds, so one that has been made can seem unstable, most of all where that element is among its competing phases.", "r²SCAN can give a metal moments that are too large, or that the real one lacks, and can choose the wrong order."], "values": {"mean_charges_e": {"Nb": 1.23, "Co": 0.08, "As": -0.66}, "charges_of_unlike_sites_e": {"As1": -0.74, "As2": -0.57}, "mean_basin_volumes_Å3": {"Nb": 13.8, "Co": 11.4, "As": 18.0}}, "structure": {"cell": {"a": 5.581, "b": 3.493, "c": 12.538}, "sites": [["Nb", "4c", 0.0027, 0.25, 0.1722], ["Co", "4c", 0.0112, 0.25, 0.4125], ["As", "4c", 0.1475, 0.25, 0.6885], ["As", "4c", 0.2058, 0.25, 0.9621]], "relaxed_in": "r²SCAN", "starting_structure": "a calculated one from the Open Quantum Materials Database"}, "ground_state": {"method": "r²SCAN", "program": "our DFT code", "energy_above_hull_meV_per_atom": 42, "magnetic_order": "antiferromagnetic"}, "run_times": {"this_property": ["Our DFT code, r²SCAN single point with Bader charges (32 atoms, 192 k-points, spin-polarised): 2.7 min on 16 vCPUs (AMD EPYC)."]}}